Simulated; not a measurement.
{"formula": "TlDyS2", "space_group": "R-3m", "property": "quasiparticle band gap", "method": {"name": "G₀W₀ from r²SCAN, without phonons or spin–orbit coupling, but for the values that name the coupling", "program": "our DFT code", "known_error": "In our tests on nine simple compounds of Tl, Pb or Bi, G₀W₀ from r²SCAN was 0.3 eV too wide on average with spin–orbit coupling."}, "notes": ["The 4f electrons of Dy are held in the core, so this is the gap between the other bands, and any 4f level inside it is missed. There is no harder PAW file with that core, so every run has the usual one for Dy.", "Spin–orbit coupling on Tl can narrow the gap by tenths of an eV or more where its p or d states form a band edge, above all a degenerate one.", "Our DFT code gives the quasiparticle levels, and our own scripts extrapolate them in plane waves and k-points and interpolate them onto a denser mesh of k-points.", "Coordinates of k are in the reciprocal axes of the conventional cell.", "The remaining notes are on the crystal's structure and ground state.", "Dy is calculated as trivalent, with its 4f electrons held in the core, so their moment and levels are left out. Its PAW file is pslibrary's, regenerated with an added f projector that was set by agreement with VASP.", "The ground state's values with spin–orbit coupling are our DFT code's without it, plus the changes that VASP finds in r²SCAN, since our DFT code can't add it with our PAW files that hold 4f electrons in the core."], "caution": "Some of these results are doubtful; see the notes after them.", "values": {"band_gap_eV": 2.56, "gap_type": "indirect", "valence_top_at": "zone-boundary point k = (0, 0, 1.5)", "conduction_bottom_at": "zone-boundary point k = (0, 0.5, 1)", "least_direct_gap_eV": 3.88, "least_direct_gap_at": "zone-boundary point k = (0.5, 0, 0.5)", "numerical_error_eV": 0.07, "quasiparticle_weight_at_valence_top": 0.78, "quasiparticle_weight_at_conduction_bottom": 0.81, "gap_between_the_same_states_in_r²SCAN_eV": 1.77, "gap_between_the_same_states_with_bare_exchange_eV": 6.8, "band_gap_with_spin_orbit_eV": 2.44, "least_direct_gap_with_spin_orbit_eV": 3.81}, "structure": {"cell": {"a": 3.984, "c": 22.374}, "sites": [["Tl", "3a", 0, 0, 0], ["Dy", "3b", 0, 0, 0.5], ["S", "6c", 0, 0, 0.2333]], "relaxed_in": "r²SCAN+rVV10", "starting_structure": "a calculated one from the Materials Project"}, "ground_state": {"method": "r²SCAN+rVV10", "program": "our DFT code", "energy_above_hull_meV_per_atom": 0, "band_gap_eV": 1.72, "band_gap_with_spin_orbit_eV": 1.6, "magnetic_order_without_4f_moments": "none"}, "notes_on_the_results": {"notes": ["G₀W₀ starts from r²SCAN without rVV10, whose gap on this structure is 1.77 eV.", "On 128 k-points, with the screening and the empty bands cut off at 100 eV, G₀W₀'s gap is an unconverged 2.28 eV. Extrapolating the mesh, from 32 and 128 points, changes that by +0.02 eV. Extrapolating the basis, by runs with harder PAW files and cutoffs of up to 400 eV on a coarser mesh, and by a remainder that is fitted to higher cutoffs in small cells, changes it by +0.26 eV. The numerical error is about ±0.07 eV, mostly from the basis.", "The gap with spin–orbit coupling is G₀W₀'s, less the 0.12 eV that the coupling takes from the gap in VASP's r²SCAN on this structure. That is only an estimate, and may be too wide, since VASP's band edges weren't searched for. The least direct gap with it is estimated in the same way. The coupling can't be added in our DFT code, since our PAW files with 4f electrons in the core are only scalar-relativistic.", "The remaining notes are on the crystal's structure and ground state.", "The ground state's band edges weren't searched for again with spin–orbit coupling, so its gap with that may be too wide."]}, "run_times": {"this_property": ["Our DFT code, G₀W₀@r²SCAN quasiparticle energies with their ground state, 6 runs (4 atoms): from 7 s (4 k-points, 251 bands, 100 eV screening cutoff) to 30 s (4 k-points, 1,884 bands, 400 eV screening cutoff) on 4 vCPUs (AMD EPYC), summing to 91 s.", "Our DFT code, r²SCAN+rVV10 single point with band energies (4 atoms, 100 k-points, bands at 16 k-points): 5 s on 4 vCPUs (Intel Xeon 6975P-C).", "Together these used 6.4 vCPU-minutes."]}}